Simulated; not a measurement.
{"formula": "Cs4Ca3Cl10", "space_group": "I4/mmm", "property": "refractive index and optical absorption", "method": {"name": "r²SCAN+rVV10 by independent particles, moved to HSE06's gap, without excitons, local fields, phonons or spin–orbit coupling", "program": "dft", "known_error": "In our tests on 54 crystals with direct gaps over 1.2 eV, it missed the refractive index measured below the gap by 3% on average, while Abbe numbers were about a quarter too high, and absorption near the edge was often only half the measured."}, "notes": ["The onsets rest on HSE06's gap, which is too narrow in such halides, and leave out excitons, which lower a real edge and so take back part of that error. In our tests on five, that gap lay from 1.5 eV under the measured edge of absorption to 0.3 above it.", "The remaining notes are on the crystal's structure and ground state.", "The gap of a halide in r²SCAN+rVV10 is typically 25 to 35% too narrow, by our tests."], "structure": {"cell": {"a": 5.356, "c": 38.466}, "sites": [["Cs", "4e", 0, 0, 0.2987], ["Cs", "4e", 0, 0, 0.4314], ["Ca", "2a", 0, 0, 0], ["Ca", "4e", 0, 0, 0.1404], ["Cl", "4c", 0, 0.5, 0], ["Cl", "4e", 0, 0, 0.0699], ["Cl", "4e", 0, 0, 0.2102], ["Cl", "8g", 0, 0.5, 0.1378]], "relaxed_in": "r²SCAN+rVV10", "starting_structure": "a calculated one from the Alexandria database"}, "values": {"refractive_index_at_long_wavelengths": 1.64, "electronic_permittivity": 2.7, "refractive_index_at_589_nm": 1.66, "birefringence_at_long_wavelengths": 0.003, "birefringence_at_589_nm": 0.003, "abbe_number": 48, "onset_of_direct_absorption_at_1_per_μm_eV": 6.83, "onset_above_band_gap_eV": 0.18, "onset_of_direct_absorption_at_10_per_μm_eV": 7.33, "direct_absorption_at_589_nm_per_μm": 0, "efficiency_of_an_ideal_solar_cell_0.5_μm_thick_by_direct_absorption_percent": 0.0}, "ground_state": {"method": "r²SCAN+rVV10", "program": "dft", "energy_above_hull_meV_per_atom": 1, "magnetic_order": "none"}, "notes_on_the_results": {"notes": ["Every transition is moved up by 0.76 eV, which makes the least direct gap 6.81 eV, as in HSE06. The band gap in HSE06 is 6.65 eV, and without phonons nothing is absorbed between the two.", "The transition across r²SCAN+rVV10's least direct gap, at Γ, is allowed: its Kane energy 2|p|²/m is 5.90 eV, as a mean over polarisations (6.1 across c and 5.5 along c). That is summed over the 3 transitions within about 0.03 eV of the lowest.", "Up to 14 eV, the mean ε₂, smoothed by 0.1 eV, has peaks of 3.8 at 8.4 eV, 3.7 at 9.3 eV and 3.8 at 10.3 eV."]}, "run_times": {"this_property": ["HSE06 single point with band energies (17 atoms, 25 k-points, bands at 4 k-points): 23 s on 16 vCPUs (AMD EPYC).", "r²SCAN+rVV10 single point with independent-particle optics (17 atoms, 49 k-points, 187 bands, k·p interpolation between the k-points): 82 s on 4 vCPUs (AMD EPYC).", "r²SCAN+rVV10 single point with independent-particle optics (17 atoms, 49 k-points, 1 k-point for the optics, 74 empty bands): 45 s on 4 vCPUs (AMD EPYC).", "Together these used 15 vCPU-minutes."]}}